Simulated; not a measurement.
{"formula": "CaZn3Sn4O12", "space_group": "Im-3", "property": "band gap", "method": {"name": "HSE06, without phonons or spin–orbit coupling, but for the values that name the coupling", "program": "dft", "known_error": "In our tests on 31 oxides and halides of Zn, Cd, Ga, In, Ge, Sn or Sb, HSE06's gap was nearly always narrower than the measured one, by 0.55 eV on average."}, "notes": ["HSE06's band edges were sought on its k-mesh, at points where the ground state's bands lie at or near their edges, and where its own levels pointed to a narrower gap. So a place that symmetry doesn't fix is usually taken from those bands, and is only rough.", "The change that spin–orbit coupling makes to the gap is from HSE06 made self-consistent with it.", "Coordinates of k are in the reciprocal axes of the conventional cell."], "structure": {"cell": {"a": 7.718}, "sites": [["Ca", "2a", 0, 0, 0], ["Zn", "6b", 0, 0.5, 0.5], ["Sn", "8c", 0.25, 0.25, 0.25], ["O", "24g", 0, 0.1765, 0.3051]], "relaxed_in": "r²SCAN", "starting_structure": "a calculated one from the Open Quantum Materials Database"}, "values": {"band_gap_eV": 3.14, "gap_type": "indirect, but nearly direct", "valence_top_at": "near k = (0.5, 0, 0)", "conduction_bottom_at": "Γ", "least_direct_gap_eV": 3.16, "least_direct_gap_at": "Γ", "band_gap_with_spin_orbit_eV": 3.14, "least_direct_gap_with_spin_orbit_eV": 3.16}, "ground_state": {"method": "r²SCAN", "program": "dft", "energy_above_hull_meV_per_atom": 73, "band_gap_eV": 2.02, "band_gap_with_spin_orbit_eV": 2.02, "magnetic_order": "none"}, "run_times": {"this_property": ["HSE06 single point (20 atoms, 4×4×4 k-mesh): 18 s on 16 vCPUs (AMD EPYC).", "HSE06 single point with band energies (20 atoms, 3×3×3 k-mesh, bands at 1 k-point): 7 s on 16 vCPUs (AMD EPYC).", "HSE06+SOC single point with band energies (20 atoms, 3×3×3 k-mesh, bands at 1 k-point): 35 s on 32 vCPUs (AMD EPYC).", "Together these used 25 vCPU-minutes."]}}